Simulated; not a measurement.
{"formula": "BaCdAsF", "space_group": "P4/nmm", "property": "Seebeck coefficient against doping and temperature", "of": {"carriers": "holes"}, "method": {"name": "Boltzmann equation at a constant relaxation time, on r²SCAN's bands with spin–orbit coupling", "program": "The DFT code and BoltzTraP2 26.3.1", "known_error": "In our only tests with gaps over 1 eV in r²SCAN, on three oxides and TiCoSb, whose gaps reach 2.2 eV, it fell short of all 14 measured coefficients, typically by a third. Our checks add no k-points between the lines that a note describes, so a value can occasionally be off by several times what they show, above all where many bands cross near an edge, as in a supercell."}, "notes": ["Each mass is that of one parabolic band with as many holes and the same conductivity or Seebeck coefficient.", "While one sign of carrier conducts, the coefficient depends on how the relaxation time changes with energy, and not on its length. The second set of values has scattering in proportion to the density of states, which in doped crystals missed measurements by more, nearly always falling short, and sometimes had the wrong sign.", "Doping only moves the Fermi level in the static crystal's bands, which is crude at 10²¹ per cm³. Phonon drag and polarons are left out, and whether the crystal can be so doped or so heated isn't calculated.", "The remaining notes are on the crystal's structure and ground state.", "The gap in r²SCAN is typically 20 to 30% too narrow, by our tests."], "caution": "Some of these results are doubtful; see the notes after them.", "values": {"net_doping_per_cm3": [1e+18, 1e+19, 1e+20, 1e+21], "seebeck_coefficient_microvolt_per_K": {"300 K": [497, 301, 130, 47], "600 K": [606, 410, 224, 83], "900 K": [666, 472, 280, 110]}, "seebeck_coefficient_with_scattering_by_density_of_states_microvolt_per_K": {"300 K": [450, 255, 83, 37], "600 K": [543, 346, 162, 61], "900 K": [586, 409, 220, 82]}, "seebeck_coefficient_by_axis_microvolt_per_K": {"a": {"300 K": [497, 302, 130, 47], "600 K": [607, 410, 224, 83], "900 K": [666, 472, 280, 110]}, "c": {"300 K": [403, 208, 96, 59], "600 K": [574, 381, 229, 131], "900 K": [584, 504, 326, 184]}}, "conductivity_over_relaxation_time_1e18_per_ohm_m_s": {"300 K": [0.045, 0.44, 3.9, 34], "600 K": [0.038, 0.38, 3.6, 33], "900 K": [0.036, 0.35, 3.5, 32]}, "conductivity_over_relaxation_time_by_axis_1e18_per_ohm_m_s": {"a": {"300 K": [0.067, 0.66, 5.8, 51], "600 K": [0.057, 0.57, 5.4, 50], "900 K": [0.053, 0.53, 5.2, 48]}, "c": {"300 K": [0.0003, 0.0026, 0.01, 0.11], "600 K": [0.00014, 0.0014, 0.012, 0.13], "900 K": [0.00014, 0.0013, 0.013, 0.16]}}, "undoped_seebeck_coefficient_microvolt_per_K": {"600 K": -452, "900 K": -300}, "undoped_seebeck_coefficient_with_scattering_by_density_of_states_microvolt_per_K": {"600 K": -937, "900 K": -643}, "undoped_seebeck_coefficient_by_axis_microvolt_per_K": {"a": {"600 K": -429, "900 K": -286}, "c": {"600 K": -1101, "900 K": -759}}, "undoped_conductivity_over_relaxation_time_1e18_per_ohm_m_s": {"600 K": 3.9e-05, "900 K": 0.0037}, "undoped_conductivity_over_relaxation_time_by_axis_1e18_per_ohm_m_s": {"a": {"600 K": 5.7e-05, "900 K": 0.0054}, "c": {"600 K": 4e-06, "900 K": 0.00031}}, "undoped_carriers_of_each_sign_per_cm3": {"600 K": 300000000000000.0, "900 K": 3.1e+16}, "fermi_level_below_the_valence_band_top_eV": {"300 K": [-0.09, -0.03, 0.06, 0.26], "600 K": [-0.24, -0.12, 0.02, 0.25], "900 K": [-0.41, -0.23, -0.04, 0.24]}, "conductivity_mass_in_electron_masses": {"300 K": [0.63, 0.64, 0.73, 0.83], "600 K": [0.74, 0.74, 0.78, 0.85], "900 K": [0.79, 0.8, 0.81, 0.87]}, "seebeck_mass_in_electron_masses": {"300 K": [1.0, 1.0, 1.1, 1.6], "600 K": [1.2, 1.2, 1.3, 1.5], "900 K": [1.3, 1.3, 1.3, 1.4]}, "highest_power_factor_over_relaxation_time_1e10_W_per_m_K2_s": {"300 K": 8.8, "600 K": 26, "900 K": 42}, "doping_at_that_power_factor_per_cm3": {"300 K": 6e+20, "600 K": 6e+20, "900 K": 6e+20}, "seebeck_coefficient_at_that_power_factor_microvolt_per_K": {"300 K": 64, "600 K": 116, "900 K": 145}, "with_a_coefficient_of_at_least_100_microvolt_per_K": {"highest_power_factor_over_relaxation_time_1e10_W_per_m_K2_s": {"300 K": 6.9}, "doping_at_that_power_factor_per_cm3": {"300 K": 2e+20}, "seebeck_coefficient_at_that_power_factor_microvolt_per_K": {"300 K": 101}}, "gap_of_these_bands_eV": 1.22}, "structure": {"origin_choice": 2, "cell": {"a": 4.426, "c": 9.58}, "sites": [["Ba", "2c", 0.25, 0.25, 0.3467], ["Cd", "2a", 0.75, 0.25, 0], ["As", "2c", 0.25, 0.25, 0.8237], ["F", "2b", 0.75, 0.25, 0.5]], "relaxed_in": "r²SCAN", "starting_structure": "a calculated one from the Materials Project"}, "ground_state": {"method": "r²SCAN", "program": "dft", "energy_above_hull_meV_per_atom": 0, "magnetic_order": "none"}, "notes_on_the_results": {"notes": ["The bands have a gap of 1.22 eV, against a gap of 1.31 eV without spin–orbit coupling.", "Within 0.3 eV of their top, the valence bands have maxima at Γ (one valley) and at Γ (one valley, 0.17 eV lower).", "The sums count the calculated bands' states within 1.2 eV of the band edges, with BoltzTraP2's limit on the Fermi function's argument (fd._FD_XMAX) set to 60. For the second set, our script finds the mean squared velocity at each energy in bins of 0.005 meV, on up to eight randomly shifted k-meshes.", "BoltzTraP2 interpolated the bands from 457 k-points that symmetry leaves distinct, and misses further points near the edges by about 1 meV. The crystal's lattice planes lie up to 9.6 Å apart, so each k-point near a band edge was put on a line of 16 across the zone, at right angles to those planes. As a check, the sums were repeated with lines of half as many, and with a Fourier series that is smoother from one line to the next, each time with other random shifts. That changes the given tables of Seebeck coefficients and conductivities by 2% or less, with a coefficient's size taken as at least 86 μV/K and at most 500.", "At 900 K and light doping, the undoped crystal's own electrons and holes shrink the second set's values. Those values then hang on the gap.", "The undoped values hang on the gap, and the coefficient above all on the assumption that electrons and holes have the same relaxation time. At 600 and 900 K they hold only for a perfect crystal, since a real one's defects can outnumber so few carriers. At 300 K so few carriers cross the gap that they aren't given.", "The values without an axis are for grains of all orientations side by side. It can conduct under 5% as well along c as it does at best, so the coefficient there is of little use, and a few carriers of the other sign can set it.", "The highest power factor is sought among the dopings of 10¹⁷ to 10²¹ per cm³ that give the coefficient the carriers' own sign, and leave the Fermi level within 0.5 eV of the gap. At 300 K its coefficient is under 100 μV/K in size, so the carriers' own conduction of heat would leave a poor thermoelectric."]}, "run_times": {"this_property": ["r²SCAN+SOC single point with band energies, 3 runs (8 atoms, 75 k-points): from 9 s (bands at 30 k-points) to 20 s (bands at 102 k-points) on 16 vCPUs (AMD EPYC), summing to 46 s.", "r²SCAN+SOC single point with band energies (8 atoms, 75 k-points, bands at 7 k-points): 15 s on 4 vCPUs (Intel Xeon).", "r²SCAN+SOC single point with band energies, 2 runs (8 atoms, 75 k-points): 2.4 min (bands at 138 k-points) and 2.6 min (bands at 139 k-points) on 4 vCPUs (Intel Xeon).", "BoltzTraP2, band interpolation and Boltzmann transport, 3 runs (8 atoms, 7 bands): from 13 s (258 irreducible k-points) to 20 s (457 irreducible k-points) on 4 vCPUs (AMD EPYC), summing to 48 s.", "BoltzTraP2, band interpolation and search for valleys (8 atoms, 7 bands, 186 irreducible k-points): 5 s on 4 vCPUs (AMD EPYC).", "Together these used 37 vCPU-minutes."]}}